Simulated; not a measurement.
{"formula": "Ti5PtSb2", "space_group": "I4/mcm", "property": "electric field gradients and quadrupole couplings", "method": {"name": "r²SCAN", "program": "dft", "known_error": "These runs use the DFT code's usual PAW data, as the ground state did."}, "notes": ["The gradients are for atoms at rest. Vzz is the tensor's principal value of largest size. A coupling is the size of eQVzz/h, for the isotope's tabulated quadrupole moment Q (Stone, IAEA, INDC(NDS)-0833, 2021). A site's number counts its element's sites in the structure's order.", "Spin–orbit coupling is left out, which can move the gradients at and beside Pt and Sb. In our tests it moved some heavy elements' by next to nothing, and Bi's in Bi₂Se₃ by over half.", "We haven't compared a gradient at Pt with measurement, so the known error doesn't cover it.", "The gradients are those of the magnetic state, whose order, uneven filling of the orbitals or slight distortion can give a site a gradient or an asymmetry that the structure's symmetry forbids. Where it makes a site's atoms differ, the largest is given. An NQR line leaves out the hyperfine field of that order, which would split it."], "caution": "Some of these results are doubtful; see the notes after them.", "structure": {"cell": {"a": 10.44, "c": 5.261}, "sites": [["Ti", "4b", 0, 0.5, 0.25], ["Ti", "16k", 0.075, 0.2161, 0], ["Pt", "4a", 0, 0, 0.25], ["Sb", "8h", 0.1625, 0.6625, 0]], "relaxed_in": "r²SCAN", "starting_structure": "a calculated one, made by putting other elements into a structure from the Materials Project or the Crystallography Open Database and relaxing it with the learned potential PET-OMat"}, "values": {"sites": {"Ti1": {"Vzz_1e21_V_per_m2": -2.82, "asymmetry": 0.0, "isotope": "49Ti", "quadrupole_coupling_size_MHz": 16.9, "highest_NQR_line_MHz": 3.61}, "Ti2": {"Vzz_1e21_V_per_m2": -2.9, "asymmetry": 0.55, "isotope": "49Ti", "quadrupole_coupling_size_MHz": 17.3, "highest_NQR_line_MHz": 3.6}, "Pt": {"Vzz_1e21_V_per_m2": -11.3, "asymmetry": 0.0, "Vzz_axis": "along c (towards a neighbouring Pt)"}, "Sb": {"Vzz_1e21_V_per_m2": 14.5, "asymmetry": 0.65, "isotope": "121Sb", "quadrupole_coupling_size_MHz": 191, "highest_NQR_line_MHz": 53.5}}}, "ground_state": {"method": "r²SCAN", "program": "dft", "energy_above_hull_meV_per_atom": 9, "magnetic_order": "ferromagnetic", "kind_of_order_is_decided_in_this_method": false}, "notes_on_the_results": {"notes": ["By Löwdin's projections in the DFT code, Pt's d orbitals hold 8.85 electrons, and dxy + dx²−y² − (dxz + dyz)/2 − dz² is +0.07, with z along the axis of Vzz. These counts move charge from anions to cations, so they compare only between sites with like neighbours, and to about 0.03 electron. A positive imbalance makes Vzz more positive, but uneven p orbitals, which aren't counted, often outweigh it.", "The gradient at Pt is what is left of large parts that cancel.", "At Ti1, Ti2 and Sb, a coarser mesh of k-points may change the gradient by up to a quarter, or by 0.04 × 10²¹ V/m² where it is small.", "The remaining notes are on the crystal's structure and ground state.", "The magnetic order is undecided, since the lowest states are too close to rank with confidence. DFT often gives a metal weak moments that the real one lacks, so this one's may not be real."]}, "run_times": {"this_property": ["r²SCAN single point with electric field gradients (16 atoms, 648 k-points, spin-polarised): 3.3 min on 16 vCPUs (Intel Xeon).", "r²SCAN single point with electric field gradients on a coarser k-mesh as a check (16 atoms, 320 k-points, spin-polarised): 3.6 min on 4 vCPUs (Intel Xeon).", "r²SCAN single point (16 atoms, 320 k-points, spin-polarised): 43 s on 16 vCPUs (AMD EPYC).", "Together these used 79 vCPU-minutes."]}}